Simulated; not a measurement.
{"formula": "HfVTe4", "space_group": "P2/m", "property": "electric field gradients and quadrupole couplings", "method": {"name": "r²SCAN+rVV10", "program": "dft", "known_error": "In our tests on 74 crystals, none a known magnet or with a U, 83 quadrupole couplings lay typically 10% from the measured ones, but small ones can be far off, and in four salts with nearly degenerate d orbitals Fe's Mössbauer splittings were mostly 1.6 to 3 times too large."}, "notes": ["The gradients are for atoms at rest. Vzz is the tensor's principal value of largest size. A coupling is the size of eQVzz/h, for the isotope's tabulated quadrupole moment Q (Stone, IAEA, INDC(NDS)-0833, 2021). A site's number counts its element's sites in the structure's order.", "Spin–orbit coupling is left out, which can move the gradients at and beside Hf and Te. In our tests it moved some heavy elements' by next to nothing, and Bi's in Bi₂Se₃ by over half.", "The gradients are those of the magnetic state, whose order, uneven filling of the orbitals or slight distortion can give a site a gradient or an asymmetry that the structure's symmetry forbids. Where it makes a site's atoms differ, the largest is given. An NQR line leaves out the hyperfine field of that order, which would split it.", "The remaining notes are on the crystal's structure and ground state.", "r²SCAN+rVV10 can give a metal moments that are too large, or that the real one lacks, and can choose the wrong order."], "caution": "Some of these results are doubtful; see the notes after them.", "structure": {"cell": {"a": 6.67, "b": 3.813, "c": 6.641, "beta": 90.1}, "sites": [["Hf", "1a", 0, 0, 0], ["V", "1e", 0.5, 0.5, 0], ["Te", "2m", 0.3444, 0, 0.7459], ["Te", "2n", 0.1754, 0.5, 0.2656]], "relaxed_in": "r²SCAN+rVV10", "starting_structure": "a calculated one, made by putting other elements into a structure from the Materials Project or the Crystallography Open Database and relaxing it with the learned potential PET-OMat"}, "values": {"sites": {"Hf": {"Vzz_1e21_V_per_m2": -12.1, "asymmetry": 0.37, "isotope": "177Hf", "quadrupole_coupling_size_MHz": 985, "highest_NQR_line_MHz": 208}, "V": {"Vzz_1e21_V_per_m2": 3.45, "asymmetry": 0.99, "isotope": "51V", "quadrupole_coupling_size_MHz": 4.34, "highest_NQR_line_MHz": 0.832}, "Te1": {"Vzz_1e21_V_per_m2": -8.38, "asymmetry": 0.61}, "Te2": {"Vzz_1e21_V_per_m2": 9.1, "asymmetry": 0.81}}}, "ground_state": {"method": "r²SCAN+rVV10", "program": "dft", "energy_above_hull_meV_per_atom": 66, "magnetic_order": "ferromagnetic"}, "notes_on_the_results": {"notes": ["By Löwdin's projections, V's d orbitals hold 3.83 electrons, and dxy + dx²−y² − (dxz + dyz)/2 − dz² is +0.20, with z along the axis of Vzz. These counts move charge from anions to cations, so they compare only between sites with like neighbours, and to about 0.03 electron. A positive imbalance makes Vzz more positive, but uneven p orbitals, which aren't counted, often outweigh it.", "At Hf, Te1 and Te2, a coarser mesh of k-points may change the gradient by up to a quarter, or by 0.04 × 10²¹ V/m² where it is small.", "Where the asymmetry is near 1, Vzz's sign and axis say little."]}, "run_times": {"this_property": ["r²SCAN+rVV10 single point with electric field gradients, 2 runs (6 atoms, spin-polarised): 72 s (1,078 k-points) and 2.0 min (2,268 k-points) on 16 vCPUs (AMD EPYC).", "r²SCAN+rVV10 single point (6 atoms, 512 k-points, spin-polarised): 42 s on 16 vCPUs (AMD EPYC).", "Together these used 63 vCPU-minutes."]}}